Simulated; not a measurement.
{"material": "amorphous Al₅₀Si₅₀ oxide", "nominal_atomic_percent": {"Al": 18.18, "O": 63.64, "Si": 18.18}, "how_its_cells_were_made": "The learned potential PET-MAD-S 1.6 cooled 6 melts of about 99 atoms (starting temperature 3800 to 4400 K) at 84 to 96 K/ps, with its pressure corrected to DFT's, to 45% of their starting temperature, and then to 300 K in a few ps. VASP, in r²SCAN+rVV10 without spin, then relaxed each glass's atoms and volume at 0 K. Springs kept the hot anions from pairing. So fast a quench leaves more disorder than a real glass has, and the composition may really crystallise or unmix.", "cell": "Number 1 of 6. One cell's values scatter about the glass's.", "atoms_in_the_cell": {"Al": 18, "O": 63, "Si": 18}, "structure": {"method": "A learned potential's quench, last relaxed in r²SCAN+rVV10 by our DFT code.", "cubic_cell_side_angstrom": 10.88, "positions_angstrom": {"Al": [[6.48, 1.96, 5.94], [6.58, 2.86, 1.72], [9.13, 0.99, 0.31], [7.59, 7.13, 7.74], [5.58, 4.74, 8.84], [4.18, 1.18, 0.3], [3.48, 9.29, 9.4], [4.05, 3.07, 6.83], [7.9, 10.06, 8.55], [7.9, 8.5, 3.06], [10.74, 9.67, 2.06], [7.09, 1.98, 9.88], [4.3, 1.55, 3.59], [3.91, 4.06, 1.47], [7.18, 7.2, 10.27], [3.15, 9.95, 1.72], [10.13, 6.03, 6.35], [2.24, 1.1, 8.53]], "O": [[0.2, 7.31, 0.21], [5.72, 7.67, 0.26], [7.31, 0.75, 5.01], [3.68, 3.8, 8.58], [1.62, 4.96, 3.36], [3.53, 3.28, 3.07], [1.49, 9.25, 1.29], [3.6, 10.82, 8.37], [8.49, 6.66, 0.38], [2.89, 0.31, 4.53], [1.82, 8.81, 9.55], [6.57, 3.42, 9.24], [4.66, 5.48, 10.18], [4.39, 8.24, 8.4], [3.23, 4.42, 5.51], [10.65, 9.02, 5.51], [9.04, 7.42, 6.73], [3.81, 10.15, 0.06], [9.38, 2.8, 8.75], [7.82, 2.85, 6.57], [2.88, 1.86, 10.05], [5.27, 1.77, 7.4], [3.89, 6.83, 6.21], [7.73, 2.09, 0.68], [3.02, 7.33, 0.42], [2.1, 9.12, 5.25], [4.52, 9.29, 5.89], [5.5, 1.01, 9.92], [9.7, 10.51, 1.08], [4.86, 2.4, 5.18], [7.26, 10.08, 2.62], [10.34, 5.73, 2.11], [7.83, 8.37, 9.09], [0.86, 7.33, 3.8], [1.51, 2.69, 4.68], [0.85, 6.79, 6.42], [1.07, 3.55, 9.23], [0.55, 1.06, 8.71], [6.88, 7.1, 2.84], [8.84, 10.02, 7.11], [4.64, 5.75, 1.84], [6.25, 10.32, 7.98], [9.57, 8.22, 2.24], [8.19, 0.54, 9.66], [3.61, 0.79, 1.99], [2.4, 2.13, 7.04], [5.35, 5.54, 4.35], [10.59, 2.97, 6.52], [0.66, 0.57, 5.92], [6.13, 1.66, 2.9], [6.75, 4.42, 2.41], [4.98, 2.81, 0.87], [10.15, 5.41, 4.72], [9.21, 4.99, 7.35], [10.45, 2.09, 0.08], [3.61, 9.0, 3.11], [5.26, 4.59, 6.92], [6.32, 7.53, 6.66], [5.11, 10.77, 4.03], [8.21, 8.82, 4.71], [2.62, 4.2, 0.35], [0.56, 10.49, 3.4], [6.85, 6.07, 8.92]], "Si": [[2.45, 3.87, 4.15], [6.66, 0.26, 3.64], [9.1, 8.93, 6.0], [10.8, 2.38, 9.44], [5.18, 0.5, 8.39], [1.34, 10.56, 4.77], [4.55, 5.46, 5.73], [1.59, 8.11, 0.08], [0.24, 5.83, 3.52], [3.87, 9.77, 4.51], [9.15, 3.39, 7.25], [4.5, 6.64, 0.36], [9.82, 6.94, 1.18], [0.99, 2.13, 6.11], [6.04, 5.76, 2.9], [2.6, 3.53, 9.79], [0.96, 7.92, 5.31], [4.82, 8.03, 6.87]]}}, "density": {"method": "The volume that VASP's r²SCAN+rVV10 gave after the learned potential's quench.", "known_error": "It was 4% from the measured density (root mean square) in 45 oxide glasses and dense films.", "g_per_cm3": 2.58}, "thermal_conductivity": {"method": "Calculated by the harmonic theory of Allen and Feldman, in r²SCAN+rVV10 without spin, by our plane-wave PAW DFT code. That relaxed the cell's atoms again at its volume, to 0.003 eV/Å, and found its force constants by perturbation theory, at 500 eV and Γ. They were interpolated to 4×4×4 wavevectors, with the long-ranged forces of the Born charges. A mode's diffusivity sums its couplings to the others by the heat flux, and we gave that sum's delta function a Gaussian's standard deviation of 1.5 meV, which is four spacings of the lower half of the modes. The modes have Bose–Einstein statistics, and the structure is frozen at every temperature. Anharmonicity, the long free paths of sound waves, any electrons' heat and a film's interfaces are left out.", "known_error": "It usually reads low, and it failed its check on films. For about 55 bulk oxide glasses at room temperature, it gave a median 0.8 of the measured value, and 0.65 to 1.1 for eight in ten. About a quarter of those were measured as diffusivities, which we multiplied by our own heat capacities. For 19 oxide and nitride films the median was 0.8 too, but that range was 0.5 to 1.6, and it predicted the changes between one laboratory's films no better than assuming none. In–Zn and In–Ga–Zn oxides read 0.45 to 0.75, and no oxide of Hf or Zr could be checked. Other temperatures are nearly unchecked, and the cold values can be much lower still, as Si₃N₄'s was at 100 K.", "at_300_k_w_per_m_k": 0.992, "along_x_y_and_z_at_300_k_w_per_m_k": [1.06, 0.954, 0.963], "by_temperature_w_per_m_k": {"100 K": 0.445, "150 K": 0.653, "200 K": 0.803, "250 K": 0.912, "300 K": 0.992, "400 K": 1.1, "500 K": 1.17, "600 K": 1.21}}, "dielectric_response": {"method": "Perturbation theory in r²SCAN+rVV10 by our DFT code, on a shifted 2×2×2 mesh, with the ions' part from the harmonic modes at Γ. One soft mode can dominate that part in a cell.", "known_error": "These weren't themselves checked against measurements. In 356 oxide cells both constants were a median 2% above those of a method in VASP, whose static constant erred by about 25% against measured oxides. That one was 1.6 to 1.8 times too high for five of nine films with much La or Zr, and only 0.4 to 0.6 of the four highest measured constants, those of Nb₂O₅, SrTa₂O₆, LaLuO₃ and a bismuth borate.", "electronic_dielectric_constant": 2.41, "static_dielectric_constant": 5.95, "mean_born_charges_e": {"Al": 2.71, "O": -1.68, "Si": 3.17}}, "run_times": ["r²SCAN+rVV10 relaxation, perturbation theory with a field and Allen–Feldman sums in our DFT code (99 atoms): 361 s on 16 vCPUs (AMD EPYC)."]}